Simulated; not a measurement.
{"material": "amorphous La₂Si₂O₇", "defect": "holes trapped by the film itself, singly and as a closed-shell pair", "method": "These results are calculated by density functional theory, in the hybrid HSE06 unless a key names another functional. The film is modelled by 6 periodic cells, with no surface, which were chosen from 8 for a low energy, a wide gap and few dangling bonds. First the learned potential PET-MAD-S 1.6 quenched them from the melt at about 70 K/ps, with springs to keep hot anions from pairing. r²SCAN then aged each by keeping whichever of over 100 local disturbances lowered it, and r²SCAN+rVV10 relaxed it to zero stress. Plain r²SCAN then relaxed its atoms once more. Each site is one cell, with the deepest trap that was found in it at each charge. A pair can lie elsewhere than a single carrier, or switch several bonds, so U needn't be one trap's. Our plane-wave PAW DFT code relaxed each charge at fixed volume and spin, first in r²SCAN (500 eV) from distorted starts and from the neighbouring charges' structures, and then in HSE06 (450 eV) from the best of those, at Γ. Spin–orbit coupling and zero-point motion are left out. Charged cells have Kumagai and Oba's correction, and vertical levels that of Gake et al., both in our own code, with the film's dielectric constants from perturbation theory in r²SCAN, at Γ in one to three of its cells.", "known_error": "In our tests, mostly on vacancies, H and main-group guests in oxides and nitrides, a site's thermodynamic level in HSE06 moved by 0.05 eV in VASP at the same structures (root mean square), by 0.2 in a cell four times as large, and by 0.2 with 60% more starts, which moved a mean of six sites by 0.1. Most hardly moved, and a few by 1 eV or more. Those starts moved HSE06's vertical levels by 0.4 eV, and formation energies in both HSE06 and r²SCAN by 0.2, apart from two sites in Si₃N₄. Where we compared them, HSE06's gaps of such cells lay from about 1.5 eV under measured ones (SiO₂ and AlN) to about 1 over (Nb₂O₅), so whether a level near an edge is in a real film's gap isn't settled.", "check_against_measurements": "In HSE06, eleven vertical levels in amorphous oxides were 0.9 eV from measured absorption, photoemission and detrapping energies (root mean square), which misses our bar of 0.6, though an absorption also has the attraction that these leave out. The error in a change was 1.2 eV, against 2.1 for predicting none. HSE06's thermodynamic levels in two silicate glasses failed against redox potentials in melts: under 80% of pairs were in order, and changes were worse than predicting none. A melt compensates each charge and these cells don't, and the errors follow the defect's charge, by about 1 eV for each unit.", "definitions": "A level is the Fermi level at which two relaxed charges are equal in energy, whatever barrier lies between them. A vertical level keeps the atoms of its first charge, and has no attraction between electron and hole. Each method's edges are its own highest filled and lowest empty levels of the same cell with nothing added. They can be tail states, and they and the film's own traps can lie on the miscoordinated atoms that a fast quench leaves. U is the level at which a charge gains an electron less that at which it loses one. A carrier counts as spread if under about half of it lies in a sphere of 15 atoms' volume. So small a cell can't hold a shallow, hydrogen-like state. A state with no unpaired electron is spin-restricted. Each method has its own state of each charge, which is the lowest that it found, except that one with a spread carrier has to be 0.7 eV lower to count. Charges that weren't tried can be lower, as the film itself can trap further carriers. A bond is any contact within 0.45 Å of the covalent radii's sum that no third atom bridges at over 80°. An atom's spin or share is that in its Voronoi cell.", "charges_tried": ["+2", "+1", "0"], "site": "6 of 6", "the_host_cells_atoms_by_number_of_bonds_in_r2scan": {"La": {"6": 3, "7": 9, "8": 8}, "O": {"2": 5, "3": 45, "4": 20}, "Si": {"4": 20}}, "structure_before_relaxing_made_from_the_r2scan_host": {"lattice_angstrom": [[11.977, -0.311, 0.285], [-0.309, 11.547, -0.32], [0.277, -0.315, 11.584]], "positions_angstrom": {"La1": [6.48, 7.74, 9.42], "La2": [6.66, 2.02, 5.07], "La3": [6.73, 9.96, 1.28], "La4": [5.47, 8.17, 4.59], "La5": [9.79, 0.38, -0.18], "La6": [0.75, 9.2, 0.28], "La7": [9.28, 1.43, 8.03], "La8": [9.36, 7.27, 3.29], "La9": [0.95, -0.21, 9.03], "La10": [10.35, 4.17, 1.32], "La11": [0.18, 10.12, 3.99], "La12": [3.38, 5.8, 7.99], "La13": [4.55, 1.27, 8.06], "La14": [1.19, 6.81, 2.99], "La15": [9.71, 8.81, 7.21], "La16": [10.14, 1.26, 3.69], "La17": [2.3, 3.26, 2.92], "La18": [10.43, 4.46, 5.61], "La19": [10.85, 5.68, 9.47], "La20": [4.13, 1.22, 0.53], "O21": [10.9, 0.72, 9.35], "O22": [4.3, 6.11, 5.93], "O23": [7.11, 6.42, 4.7], "O24": [6.88, 0.84, 7.22], "O25": [5.88, 3.31, 6.88], "O26": [1.76, 9.28, 9.64], "O27": [8.2, 0.31, 10.0], "O28": [4.76, 9.42, 2.6], "O29": [12.27, -0.19, 2.82], "O30": [6.24, 9.87, 10.7], "O31": [9.47, 3.77, 10.65], "O32": [1.03, 2.46, 6.84], "O33": [11.06, 7.54, 11.03], "O34": [10.6, 5.21, 3.43], "O35": [10.61, 9.65, 9.42], "O36": [6.36, 10.16, 8.28], "O37": [7.37, 7.7, 7.06], "O38": [9.0, 10.79, 2.36], "O39": [4.6, 4.47, 3.8], "O40": [3.07, 10.6, 7.9], "O41": [2.05, 1.42, 4.75], "O42": [12.03, 2.73, 4.66], "O43": [4.12, 8.09, 8.87], "O44": [1.0, 4.77, 1.53], "O45": [1.9, 1.77, 1.2], "O46": [6.54, 0.85, 1.4], "O47": [1.96, 8.95, 2.43], "O48": [4.11, 1.54, 3.18], "O49": [1.06, 5.03, 7.97], "O50": [8.48, 10.72, 6.93], "O51": [2.17, 5.01, 4.57], "O52": [11.52, 7.1, 7.72], "O53": [6.55, 3.22, 2.64], "O54": [7.26, 5.24, 10.86], "O55": [7.47, 9.0, 3.43], "O56": [11.27, 1.8, 1.48], "O57": [9.02, 2.71, 5.3], "O58": [3.42, 3.42, 8.47], "O59": [4.2, 3.59, 1.38], "O60": [4.5, 0.99, 5.71], "O61": [8.79, 9.69, -0.13], "O62": [8.8, 2.25, 1.72], "O63": [9.44, 6.7, 5.76], "O64": [9.03, 7.57, 9.39], "O65": [5.59, 0.6, 10.04], "O66": [7.43, 3.43, 8.99], "O67": [1.95, 6.67, 11.94], "O68": [12.51, -0.58, 11.76], "O69": [2.17, 8.09, 7.31], "O70": [0.2, 9.83, 6.65], "O71": [2.98, 1.52, 10.12], "O72": [0.68, 7.87, 5.06], "O73": [5.75, 5.52, 8.5], "O74": [10.85, 3.44, 7.93], "O75": [9.69, 9.52, 4.64], "O76": [3.6, 6.93, 3.56], "O77": [2.86, 10.77, 3.8], "O78": [0.92, 2.81, 9.33], "O79": [5.92, 5.64, 1.75], "O80": [5.99, 10.03, 5.71], "O81": [2.6, 4.29, 10.76], "O82": [3.07, 10.71, 0.98], "O83": [12.04, 4.78, 11.23], "O84": [7.89, 5.05, 6.98], "O85": [8.52, 6.01, 1.39], "O86": [11.41, 8.09, 2.69], "O87": [8.15, 0.09, 4.7], "O88": [11.52, 0.4, 5.7], "O89": [6.63, 7.78, 0.38], "O90": [7.19, 2.75, 11.6], "Si91": [0.62, 1.9, 5.38], "Si92": [2.9, 9.1, 8.48], "Si93": [7.22, 2.29, 1.43], "Si94": [6.64, 4.35, 7.83], "Si95": [7.87, 3.77, 10.53], "Si96": [0.68, 8.25, 6.63], "Si97": [6.78, -0.47, 9.98], "Si98": [7.84, 6.48, 6.12], "Si99": [3.25, 9.93, 2.38], "Si100": [8.46, 10.24, 3.81], "Si101": [5.3, 4.27, 2.32], "Si102": [7.05, 6.28, 0.76], "Si103": [0.5, 1.01, 1.19], "Si104": [1.53, 5.15, 11.66], "Si105": [9.93, 8.52, 10.4], "Si106": [0.46, 3.54, 7.94], "Si107": [3.66, 5.65, 4.53], "Si108": [6.85, 10.77, 6.81], "Si109": [3.55, 0.76, 4.46], "Si110": [2.51, 3.01, 9.75]}}, "gap_in_hse06_ev": 5.77, "gap_in_r2scan_ev": 4.46, "levels": [{"charges": "+2/+1", "above_valence_edge_in_hse06_ev": 1.5, "below_conduction_edge_in_hse06_ev": 4.27, "above_valence_edge_in_r2scan_ev": 0.57}, {"charges": "+1/0", "above_valence_edge_in_hse06_ev": 1.38, "below_conduction_edge_in_hse06_ev": 4.39, "above_valence_edge_in_r2scan_ev": 0.61}, {"charges": "+2/0", "above_valence_edge_in_hse06_ev": 1.44, "below_conduction_edge_in_hse06_ev": 4.33, "above_valence_edge_in_r2scan_ev": 0.59}], "vertical_levels": [{"from_charge": "+1", "to_charge": "0", "above_valence_edge_in_hse06_ev": 3.41, "below_conduction_edge_in_hse06_ev": 2.35}], "u_by_charge_in_hse06_ev": {"+1": -0.12}, "states_in_hse06": [{"charge": "+2", "unpaired_electrons": 0, "carriers": "bound", "lowest_of_the_charges_tried_at_fermi_levels": "below 1.44 eV", "correction_included_in_hse06_ev": 0.48, "new_bonds_between_anions": ["O38–O61 at 1.46 Å"], "trapped_pairs": [{"what": "two holes, in a new bond", "mainly_on": [{"atom": "O38", "bonds": "O at 1.46, La at 2.55, La at 2.62 Å"}, {"atom": "O61", "bonds": "O at 1.46, Si at 1.71, La at 2.51, La at 2.60 Å"}]}], "other_minima": [{"uncorrected_energy_over_this_in_hse06_ev": 0.1, "unpaired_electrons": 0}], "unpaired_electrons_tried_in_either_method": [0], "starts": {"HSE06": 2, "r²SCAN": 20}, "largest_force_ev_per_angstrom": 0.028, "relaxed_positions_of_atoms_that_moved_over_0.15_angstrom": {"La3": [6.52, 9.99, 1.33], "La4": [5.38, 8.04, 4.64], "La7": [9.31, 1.62, 8.21], "La16": [10.16, 1.02, 3.75], "La18": [10.32, 4.38, 5.5], "O24": [6.98, 0.85, 7.07], "O28": [4.72, 9.46, 2.87], "O29": [12.15, -0.36, 2.8], "O37": [7.47, 7.64, 7.19], "O38": [9.13, 10.17, 1.22], "O41": [2.14, 1.61, 4.75], "O45": [1.9, 1.6, 1.31], "O50": [8.76, 10.93, 7.07], "O55": [7.36, 8.86, 3.33], "O57": [8.99, 2.56, 5.15], "O75": [9.49, 9.65, 4.61], "O77": [2.72, 10.86, 3.79], "O80": [6.88, 9.96, 5.56], "O82": [3.26, 10.65, 1.02], "O87": [8.03, -0.03, 3.97], "O88": [11.67, 0.36, 5.62], "Si100": [7.96, 10.04, 4.28], "Si108": [7.17, 10.88, 6.88]}}, {"charge": "+1", "unpaired_electrons": 1, "carriers": "bound", "correction_included_in_hse06_ev": 0.12, "atoms_with_most_spin": [{"atom": "O38", "spin": 0.84, "bonds": "La at 2.43, La at 2.46, La at 2.61 Å"}], "other_minima": [{"uncorrected_energy_over_this_in_hse06_ev": 0.39, "unpaired_electrons": 1}, {"uncorrected_energy_over_this_in_hse06_ev": 0.61, "unpaired_electrons": 1}, {"uncorrected_energy_over_this_in_hse06_ev": 0.83, "unpaired_electrons": 1}], "unpaired_electrons_tried_in_either_method": [1], "starts": {"HSE06": 6, "r²SCAN": 10}, "largest_force_ev_per_angstrom": 0.017, "relaxed_positions_of_atoms_that_moved_over_0.15_angstrom": {"La7": [9.34, 1.62, 8.33], "La16": [10.18, 1.03, 3.74], "O21": [10.94, 0.79, 9.52], "O24": [6.98, 0.85, 7.12], "O28": [4.73, 9.48, 2.78], "O36": [6.5, 10.19, 8.2], "O37": [7.48, 7.63, 7.21], "O38": [8.83, 10.94, 1.96], "O41": [2.17, 1.59, 4.77], "O50": [8.8, 10.96, 7.11], "O57": [9.0, 2.65, 5.12], "O60": [4.6, 0.86, 5.68], "O61": [8.85, 9.61, 0.0], "O75": [9.51, 9.62, 4.68], "O80": [6.92, 9.91, 5.63], "O87": [8.01, 0.07, 4.25], "O88": [11.69, 0.36, 5.63], "Si100": [7.99, 10.07, 4.34], "Si108": [7.2, 10.89, 6.91]}}, {"charge": "0", "unpaired_electrons": 0, "lowest_of_the_charges_tried_at_fermi_levels": "above 1.44 eV", "other_minima": [{"uncorrected_energy_over_this_in_hse06_ev": 0.24, "unpaired_electrons": 0}], "unpaired_electrons_tried_in_either_method": [0], "starts": {"HSE06": 2, "r²SCAN": 5}, "largest_force_ev_per_angstrom": 0.023}]}